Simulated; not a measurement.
{"formula": "LiBaGdS3", "space_group": "Cmcm", "property": "Mössbauer parameters", "of": {"nucleus": "155Gd"}, "method": {"name": "r²SCAN", "program": "dft", "known_error": "In our tests its isomer shifts missed 17 measured ones by 0.02 mm/s on average, of a range of 0.7."}, "notes": ["The parameters are for atoms at rest. Velocities are for the γ ray of 86.5 keV. The coupling is eQVzz, for the ground level's tabulated quadrupole moment Q of +1270 mb (Stone, IAEA, INDC(NDS)-0833, 2021).", "The isomer shift is against a source in SmPd₃, from the density at the nucleus by a straight line that is fitted to the measured shifts of 17 sites. Thirteen of those sites are in closely related silicides, and none is in an oxide. In our tests on three metals, Vzz was 0.4 to 1.6 times the measured one.", "Spin–orbit coupling is left out, which can move the gradients at and beside Gd. In our tests it moved some heavy elements' by next to nothing, and Bi's in Bi₂Se₃ by over half.", "The gradients are those of the magnetic state, whose order, uneven filling of the orbitals or slight distortion can give a site a gradient or an asymmetry that the structure's symmetry forbids.", "The remaining notes are on the crystal's structure and ground state.", "The gap in r²SCAN is typically 20 to 30% too narrow, by our tests.", "r²SCAN can choose the wrong magnetic order, or give one to a crystal that really has none."], "structure": {"cell": {"a": 4.123, "b": 13.523, "c": 10.394}, "sites": [["Li", "4c", 0, 0.4711, 0.25], ["Ba", "4c", 0, 0.7452, 0.25], ["Gd", "4a", 0, 0, 0], ["S", "4c", 0, 0.0669, 0.25], ["S", "8f", 0, 0.3693, 0.0632]], "relaxed_in": "r²SCAN", "starting_structure": "a calculated one from the Open Quantum Materials Database"}, "values": {"sites": {"Gd": {"isomer_shift_mm_per_s": 0.5, "quadrupole_coupling_mm_per_s": 1.75, "Vzz_1e21_V_per_m2": 3.97, "asymmetry": 0.53, "Vzz_axis": "along b"}}}, "ground_state": {"method": "r²SCAN", "program": "dft", "energy_above_hull_meV_per_atom": 0, "magnetic_order": "antiferromagnetic"}, "notes_on_the_results": {"notes": ["No hyperfine field is given, since in our tests at Eu and Gd its contact part was 3 to 8 times the whole measured field.", "The remaining notes are on the crystal's structure and ground state.", "The crystal's relaxation began in space group Pnma with 24 atoms in the primitive cell, and ended within 0.03 Å of the higher symmetry of space group Cmcm."]}, "run_times": {"this_property": ["r²SCAN single point with electric field gradients (48 atoms, 36 k-points, spin-polarised): 1.9 min on 16 vCPUs (Intel Xeon)."]}}